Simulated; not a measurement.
{"material": "amorphous La₉₀Zr₁₀ oxide", "nominal_atomic_percent": {"La": 35.29, "O": 60.78, "Zr": 3.92}, "how_its_cells_were_made": "The learned potential PET-MAD-S 1.6 cooled 6 melts of about 102 atoms (starting temperature 3600 to 4200 K) at 80 to 830 K/ps, with its pressure corrected to DFT's, to 45% of their starting temperature, and then to 300 K in a few ps. VASP, in r²SCAN+rVV10 without spin, then relaxed each glass's atoms and volume at 0 K. Springs kept the hot anions from pairing. So fast a quench leaves more disorder than a real glass has, and the composition may really crystallise or unmix.", "cells": 6, "density": {"method": "The volume that VASP's r²SCAN+rVV10 gave after the learned potential's quench.", "known_error": "It was 4% from the measured density (root mean square) in 45 oxide glasses and dense films.", "g_per_cm3": 6.06}, "thermal_conductivity": {"method": "Calculated by the harmonic theory of Allen and Feldman, in r²SCAN+rVV10 without spin, by our plane-wave PAW DFT code. That relaxed each cell's atoms again at its volume, to 0.003 eV/Å, and found its force constants by perturbation theory, at 500 eV and Γ. They were interpolated to 4×4×4 wavevectors, with the long-ranged forces of the Born charges. A mode's diffusivity sums its couplings to the others by the heat flux, and we gave that sum's delta function a Gaussian's standard deviation of 0.78 to 0.8 meV, which is four spacings of the lower half of the modes. The modes have Bose–Einstein statistics, and the structure is frozen at every temperature. Anharmonicity, the long free paths of sound waves, any electrons' heat and a film's interfaces are left out.", "known_error": "It usually reads low, and it failed its check on films. For about 55 bulk oxide glasses at room temperature, it gave a median 0.8 of the measured value, and 0.65 to 1.1 for eight in ten. About a quarter of those were measured as diffusivities, which we multiplied by our own heat capacities. For 19 oxide and nitride films the median was 0.8 too, but that range was 0.5 to 1.6, and it predicted the changes between one laboratory's films no better than assuming none. In–Zn and In–Ga–Zn oxides read 0.45 to 0.75, and no oxide of Hf or Zr could be checked. Other temperatures are nearly unchecked, and the cold values can be much lower still, as Si₃N₄'s was at 100 K.", "numerical_tests": "In tests on three to fourteen oxide cells each, other k-points, a higher cutoff or HSE06 moved the value at 300 K by under 2%. Twice the atoms moved Al₂O₃'s by 2%, and SiO₂'s by −1 ± 8%. VASP's force constants, with our own sum, agreed within 3% in two cells.", "cautions": ["Some of these results are doubtful; see the notes after them."], "at_300_k_w_per_m_k": 0.702, "its_standard_error_over_the_cells": 0.009, "by_cell_at_300_k_w_per_m_k": {"1": 0.712, "2": 0.703, "3": 0.711, "4": 0.732, "5": 0.667, "6": 0.685}, "thermal_diffusivity_at_300_k_mm2_per_s": 0.339, "by_temperature_w_per_m_k": {"100 K": 0.425, "150 K": 0.548, "200 K": 0.623, "250 K": 0.671, "300 K": 0.702, "400 K": 0.737, "500 K": 0.755, "600 K": 0.766}, "notes_on_the_results": {"cautions": ["In cell 4, the Bragg reflections are near or over our limit for a glass, so there may be some crystalline order.", "In cells 4 and 6, some interpolated modes away from Γ are imaginary, and are left out."]}}, "minimum_thermal_conductivity": {"method": "Cahill and Pohl's formula, for comparison, with the speeds of sound from Voigt's averages of VASP's r²SCAN+rVV10 elastic constants. For those a learned potential proposed how the ions follow a strain.", "known_error": "For about 75 oxides and nitrides, the value at 300 K was a median 1.0 times the measured one, and 0.7 to 1.6 for eight in ten. Such cells' Young's moduli average about a fifth under the measured ones, so the speeds are probably a tenth low.", "longitudinal_and_transverse_speeds_km_per_s": [4.28, 2.14], "at_300_k_w_per_m_k": 0.67, "at_high_temperature_w_per_m_k": 0.72}, "thermodynamics": {"method": "Our harmonic sums over the same r²SCAN+rVV10 modes of our DFT code, at constant volume.", "known_error": "They weren't checked against measurements. They leave out anharmonicity, expansion, the glass transition and the configurational entropy.", "heat_capacity_j_per_g_k": {"100 K": 0.177, "150 K": 0.247, "200 K": 0.293, "250 K": 0.323, "300 K": 0.342, "400 K": 0.365, "500 K": 0.377, "600 K": 0.383}, "vibrational_entropy_at_300_k_j_per_k_and_mole_of_atoms": 26.5, "zero_point_energy_mev_per_atom": 48.7}, "vibrations": {"method": "Our sums over the same harmonic r²SCAN+rVV10 modes and Allen–Feldman diffusivities of our DFT code, with the cells pooled. A participation ratio is 1 where all atoms share a mode's energy equally.", "known_error": "They weren't checked against measurements. In four cells of various glasses, VASP's wavenumbers agreed within about 5 cm⁻¹ (root mean square). So small a cell describes the lowest band poorly, and overstates a localised mode's participation ratio.", "columns": ["per cent of the modes", "their mean diffusivity in mm²/s", "per cent of the conductivity at 300 K", "their mean participation ratio at Γ", "per cent of the infrared intensity at Γ, by the Born charges of every cell"], "by_wavenumber_per_cm": {"0 to 50": [3.6, 0.724, 9.1, 0.23, 0.3], "50 to 100": [12.4, 0.485, 20.6, 0.28, 1.7], "100 to 150": [13.1, 0.403, 17.7, 0.32, 4.8], "150 to 200": [11.4, 0.307, 11.4, 0.39, 10.7], "200 to 250": [10.8, 0.257, 8.7, 0.4, 20.4], "250 to 300": [10.9, 0.279, 9.1, 0.36, 26.2], "300 to 350": [11.0, 0.285, 8.9, 0.35, 17.9], "350 to 400": [8.1, 0.247, 5.4, 0.32, 7.9], "400 to 450": [4.5, 0.182, 2.1, 0.23, 3.7], "450 to 500": [4.2, 0.235, 2.2, 0.31, 2.1], "500 to 550": [5.0, 0.288, 3.0, 0.28, 1.9], "550 to 600": [3.1, 0.293, 1.7, 0.22, 1.7], "600 to 650": [0.9, 0.086, 0.1, 0.09, 0.4], "650 to 700": [0.8, 0.018, 0.0, 0.05, 0.3], "700 to 750": [0.1, 0.039, 0.0, 0.03, 0.1]}}, "dielectric_response": {"method": "Perturbation theory in r²SCAN+rVV10 by our DFT code, on a shifted 2×2×2 mesh, with the ions' part from the harmonic modes at Γ. One soft mode can dominate that part in a cell, so these are medians over every cell.", "known_error": "These weren't themselves checked against measurements. In 356 oxide cells both constants were a median 2% above those of a method in VASP, whose static constant erred by about 25% against measured oxides. That one was 1.6 to 1.8 times too high for five of nine films with much La or Zr, and only 0.4 to 0.6 of the four highest measured constants, those of Nb₂O₅, SrTa₂O₆, LaLuO₃ and a bismuth borate.", "electronic_dielectric_constant": 4.27, "static_dielectric_constant": 26.2, "mean_born_charges_e": {"La": 4.05, "O": -2.67, "Zr": 4.97}}, "notes_on_the_results": {"remarks": ["2 of the 6 melts showed Bragg peaks at first, and ended amorphous only when cooled again, faster."]}, "run_times": ["r²SCAN+rVV10 relaxation, perturbation theory with a field and Allen–Feldman sums in our DFT code, 6 runs (102 atoms): 747 to 822 s each on 16 vCPUs (AMD EPYC)."]}